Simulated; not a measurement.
{"formula": "Mn2Co3Ga", "space_group": "P-3m1", "property": "shifts of the vibrations at Γ with pressure", "method": {"name": "harmonic modes at Γ, from force constants by displacements in r²SCAN, in cells with 2% less and more volume, with the shape and atoms relaxed, in the same magnetic order", "program": "The DFT code, with our own scripts for the modes and their slopes", "known_error": "In our only test on a metal, Sb, the slope was nearly twice the measured one, while in 14 insulators without moments, half of 62 measured slopes, all under 10 cm⁻¹ per GPa, were met within 0.4."}, "notes": ["A Grüneisen parameter is −d ln ν/d ln V, and a slope is that times the frequency over the bulk modulus, both at zero pressure and 0 K.", "In our tests, two codes' Grüneisen parameters differed by up to 0.15 for lines above 170 cm⁻¹, and mostly by up to 0.4 for those from 90 to 150, and none under 90 was compared. For a line near 90 cm⁻¹ that pressure softens fast, they were −5.9 and −4.4.", "In our tests on 20 non-magnetic metals in r²SCAN, 1.5 times the k-points along each axis changed the highest line's Grüneisen parameter by 3% or less in 18, and by 10 and 14% in the other two.", "The magnetic order lowers the symmetry, and so splits some lines. Their means are given.", "The k-points can move a metal's low modes far: in our tests a denser mesh raised one by half in one metal, and made a large imaginary one real in another.", "The remaining notes are on the crystal's structure and ground state.", "r²SCAN puts the magnetic metals Cr, Fe and Co too low in energy beside many of their compounds, so one that has been made can seem unstable, most of all where that element is among its competing phases.", "r²SCAN can give a metal moments that are too large, or that the real one lacks, and can choose the wrong order.", "r²SCAN's large moments on Mn made several metals' volumes over 5% too large in our tests."], "caution": "Some of these results are doubtful; see the notes after them.", "structure": {"cell": {"a": 4.033, "c": 9.898}, "sites": [["Mn", "1a", 0, 0, 0], ["Mn", "1b", 0, 0, 0.5], ["Mn", "2d", "1/3", "2/3", 0.1649], ["Co", "2c", 0, 0, 0.2504], ["Co", "2d", "1/3", "2/3", 0.416], ["Co", "2d", "1/3", "2/3", 0.9175], ["Ga", "2d", "1/3", "2/3", 0.6675]], "relaxed_in": "r²SCAN", "starting_structure": "a guess, made by putting other elements into another crystal's structure, and relaxing or resizing it with learned potentials"}, "values": {"highest_mode_slope_cm-1_per_GPa": 2.6, "highest_mode_gruneisen_parameter": 1.61, "least_gruneisen_parameter_of_modes_from_50_cm-1": 1.4, "modes": [{"frequency_cm-1": 107, "symmetry": "Eu", "allowed_in": "infrared", "gruneisen_parameter": 1.6, "slope_cm-1_per_GPa": 1.0, "kinetic_energy_and_motion": "Co 52%, Mn 38%"}, {"frequency_cm-1": 109, "symmetry": "Eg", "allowed_in": "Raman", "gruneisen_parameter": 1.4, "slope_cm-1_per_GPa": 0.8, "kinetic_energy_and_motion": "Co 47%, Ga 37%, Mn 17%"}, {"frequency_cm-1": 177, "symmetry": "A1g", "allowed_in": "Raman", "gruneisen_parameter": 1.73, "slope_cm-1_per_GPa": 1.7, "kinetic_energy_and_motion": "Ga 72%, Co 26%"}, {"frequency_cm-1": 186, "symmetry": "Eg", "allowed_in": "Raman", "gruneisen_parameter": 1.77, "slope_cm-1_per_GPa": 1.9, "kinetic_energy_and_motion": "Co 51%, Mn 25%, Ga 24%"}, {"frequency_cm-1": 189, "symmetry": "A2u", "allowed_in": "infrared", "gruneisen_parameter": 1.71, "slope_cm-1_per_GPa": 1.8, "kinetic_energy_and_motion": "Co 49%, Ga 36%, Mn 15%"}, {"frequency_cm-1": 190, "symmetry": "Eu", "allowed_in": "infrared", "gruneisen_parameter": 1.94, "slope_cm-1_per_GPa": 2.1, "kinetic_energy_and_motion": "Co 56%, Mn 23%, Ga 21%"}, {"frequency_cm-1": 193, "symmetry": "A1g", "allowed_in": "Raman", "gruneisen_parameter": 1.75, "slope_cm-1_per_GPa": 1.9, "kinetic_energy_and_motion": "Co 84%, Mn 16%"}, {"frequency_cm-1": 194, "symmetry": "A2u", "allowed_in": "infrared", "gruneisen_parameter": 1.87, "slope_cm-1_per_GPa": 2.1, "kinetic_energy_and_motion": "Co 61%, Mn 37%"}, {"frequency_cm-1": 232, "symmetry": "Eg", "allowed_in": "Raman", "gruneisen_parameter": 2.16, "slope_cm-1_per_GPa": 2.8, "kinetic_energy_and_motion": "Co 90%"}, {"frequency_cm-1": 235, "symmetry": "A2u", "allowed_in": "infrared", "gruneisen_parameter": 1.88, "slope_cm-1_per_GPa": 2.5, "kinetic_energy_and_motion": "Ga 38%, Co 34%, Mn 28%"}, {"frequency_cm-1": 237, "symmetry": "A1g", "allowed_in": "Raman", "gruneisen_parameter": 2.08, "slope_cm-1_per_GPa": 2.8, "kinetic_energy_and_motion": "Co 84%"}, {"frequency_cm-1": 242, "symmetry": "Eu", "allowed_in": "infrared", "gruneisen_parameter": 1.72, "slope_cm-1_per_GPa": 2.4, "kinetic_energy_and_motion": "Mn 44%, Ga 37%, Co 19%"}, {"frequency_cm-1": 251, "symmetry": "A1g", "allowed_in": "Raman", "gruneisen_parameter": 1.69, "slope_cm-1_per_GPa": 2.4, "kinetic_energy_and_motion": "Co 55%, Mn 36%"}, {"frequency_cm-1": 264, "symmetry": "A2u", "allowed_in": "infrared", "gruneisen_parameter": 1.54, "slope_cm-1_per_GPa": 2.3, "kinetic_energy_and_motion": "Mn 80%, Co 20%"}, {"frequency_cm-1": 266, "symmetry": "Eu", "allowed_in": "infrared", "gruneisen_parameter": 1.9, "slope_cm-1_per_GPa": 2.9, "kinetic_energy_and_motion": "Mn 71%, Co 29%"}, {"frequency_cm-1": 266, "symmetry": "Eg", "allowed_in": "Raman", "gruneisen_parameter": 1.78, "slope_cm-1_per_GPa": 2.7, "kinetic_energy_and_motion": "Co 66%, Ga 33%"}, {"frequency_cm-1": 275, "symmetry": "Eu", "allowed_in": "infrared", "gruneisen_parameter": 1.71, "slope_cm-1_per_GPa": 2.7, "kinetic_energy_and_motion": "Co 47%, Mn 40%"}, {"frequency_cm-1": 275, "symmetry": "A2u", "allowed_in": "infrared", "gruneisen_parameter": 1.69, "slope_cm-1_per_GPa": 2.6, "kinetic_energy_and_motion": "Mn 61%, Co 38%"}, {"frequency_cm-1": 279, "symmetry": "A1g", "allowed_in": "Raman", "gruneisen_parameter": 1.79, "slope_cm-1_per_GPa": 2.8, "kinetic_energy_and_motion": "Co 51%, Mn 41%"}, {"frequency_cm-1": 279, "symmetry": "Eg", "allowed_in": "Raman", "gruneisen_parameter": 1.7, "slope_cm-1_per_GPa": 2.7, "kinetic_energy_and_motion": "Mn 51%, Co 47%"}, {"frequency_cm-1": 280, "symmetry": "Eu", "allowed_in": "infrared", "gruneisen_parameter": 1.57, "slope_cm-1_per_GPa": 2.5, "kinetic_energy_and_motion": "Mn 53%, Co 47%"}, {"frequency_cm-1": 281, "symmetry": "A2u", "allowed_in": "infrared", "gruneisen_parameter": 1.61, "slope_cm-1_per_GPa": 2.6, "kinetic_energy_and_motion": "Mn 48%, Co 47%"}], "bulk_modulus_GPa": 176, "percent_change_of_axes_for_1_percent_of_volume": {"a": 0.33, "c": 0.34}}, "ground_state": {"method": "r²SCAN", "program": "dft", "energy_above_hull_meV_per_atom": 25, "magnetic_order": "antiferromagnetic", "kind_of_order_is_decided_in_this_method": false}, "notes_on_the_results": {"notes": ["If it's really a metal, free electrons largely hide the infrared lines.", "A separate calculation of its harmonic spectrum, by frozen waves, found no imaginary mode at its own wavevectors.", "The remaining notes are on the crystal's structure and ground state.", "The magnetic order is undecided, since the lowest states are too close to rank with confidence.", "In its magnetic order, a distortion shifts atoms by up to 0.06 Å, which is averaged out in the structure that is given."]}, "run_times": {"this_property": ["r²SCAN relaxation in a fixed cell, 5 runs (24 atoms, 288 k-points, spin-polarised): from 48 s (2 steps) to 85 s (4 steps) on 16 vCPUs (AMD EPYC), summing to 5.8 min.", "r²SCAN finite-difference Γ-point phonons with their ground state, 3 runs (24 atoms, 288 k-points, spin-polarised): 2.1 to 4.0 h each on 16 vCPUs, summing to 9.7 h.", "Together these used 157 vCPU-hours."]}}